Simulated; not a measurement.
{"formula": "Sc8FeAl2", "space_group": "C2/m", "property": "a calculation that gave no result", "of": {"calculation": "the spins' linear response", "settings": {"transition": "Curie", "functional": "r2SCAN"}}, "method": {"name": "the spins' linear response, for the crystal as relaxed in r²SCAN", "program": "dft"}, "notes": ["The remaining notes are on the crystal's structure and ground state.", "r²SCAN puts the magnetic metals Cr, Fe and Co too low in energy beside many of their compounds, so one that has been made can seem unstable, most of all where that element is among its competing phases.", "r²SCAN can give a metal moments that are too large, or that the real one lacks, and can choose the wrong order."], "caution": "The crystal's structure or ground state is in some doubt; see the notes after the results.", "structure": {"cell": {"a": 16.169, "b": 4.725, "c": 6.207, "beta": 96.48}, "sites": [["Sc", "4i", 0.0895, 0, 0.3913], ["Sc", "4i", 0.1597, 0, 0.9159], ["Sc", "4i", 0.2849, 0, 0.373], ["Sc", "4i", 0.4717, 0, 0.2208], ["Fe", "2a", 0, 0, 0], ["Al", "4i", 0.3406, 0, 0.8296]], "relaxed_in": "r²SCAN", "starting_structure": "a calculated one from the Alexandria database"}, "ground_state": {"method": "r²SCAN", "program": "dft", "energy_above_hull_meV_per_atom": 84, "magnetic_order": "ferrimagnetic", "kind_of_order_is_decided_in_this_method": false}, "notes_on_the_results": {"notes": ["The calculation in r²SCAN gave no ordering temperature. The response couldn't be completed, as happens where a moment dies on the finer mesh or the state is unstable, so there are no values.", "The remaining notes are on the crystal's structure and ground state.", "The magnetic order is undecided, since the lowest states are too close to rank with confidence."]}, "run_times": {"this_calculation": ["r²SCAN single point (11 atoms, 72 k-points, spin-polarised, light settings): 17 s on 4 vCPUs (AMD EPYC).", "r²SCAN single point with exchange couplings, stopped by an error (11 atoms, 576 k-points, spin-polarised): 23 min on 16 vCPUs (AMD EPYC).", "Together these used 6.2 vCPU-hours."]}}